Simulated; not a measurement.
{"material": "amorphous Si₀.₈Ca₀.₂O₁.₃₁N₀.₃₃ on GaN", "family": "amorphous insulators on GaN and silicon carbide", "design": {"channel": "GaN", "host": "Si", "guest": "Ca", "share": 0.2, "nitrogen": 0.2}, "what": "one periodic stack of amorphous Si₀.₈Ca₀.₂O₁.₃₁N₀.₃₃ and GaN(0001), with two interfaces", "formula": "Ca10Ga120H18N138O72Si40", "method": "Quenched from the melt with the learned potential PET-MAD, and partly relaxed in r²SCAN with the channel's inner planes held. The barriers use this stack's line-up, HSE06 edges for the channel, and dielectric-dependent PBE0 edges for the vibrating glass. The channel is two mirrored halves, whose backs are capped with hydrogen and face each other across a gap.", "check_against_measurements": {"summary": "Barriers for holes were compared with 18 photoemission values from three groups, mostly of simple oxides on GaN. A change of insulator within one group's values was 0.63 eV off, against 1.03 eV for predicting no change, but among the metal oxides alone it was hardly better than predicting no change. Barriers for electrons failed the same check (1.6 eV off, no better than no change), and oxynitrides, the interface's own dipole and the other properties are unchecked.", "properties": {"barrier for holes": {"bar": "missed, with an error in a change of 0.63 eV, where 0.5 was allowed and predicting no change gives 1.03", "least_change_taken_as_resolved": "0.65 eV"}}, "failed": {"barrier for electrons": "an error in a change of 1.63 eV, against a bar of 0.50 and 1.60 for predicting no change"}}, "known_limit": "Against 12 measured cases on GaN and SiC, ten of this method's conduction edges were within about 0.8 eV, as often high as low. MgO's was about 3 eV too low, and that of an oxide of Al and Ti 1.5 eV too high. So a change in the barrier for electrons between insulators was no better than predicting none.", "caveats": ["By our own rule, a cell is partly crystallised if its cations' strongest Bragg peak is over half a perfect crystal's. Glassy ones have 0.15 to 0.4 of it, and some lie between.", "The hybrid's gaps of these glasses can miss those of real films by about 2 eV either way. Silica's is 9.9 eV against a measured 8.9 (Afanas'ev and Stesmans, 2000), and MgO's barriers on GaN are 2.3 eV for holes and 0.1 for electrons, against a measured 1.2 and 2.8 (Supardan and colleagues, 2019)."], "against_photoemission": "This very pair wasn't compared. In the check's SiO₂ on GaN, the barrier for holes is within 0.1 eV of the median of 2 series of measurements (whose values span 1.2 eV). Nitrogen moves the valence edge, and this design may miss by another amount.", "quench_ps": 13.8, "partly_crystallised": false, "strongest_bragg_peak_of_the_cations": 0.2, "barriers_ev": {"electrons": null, "holes": null}, "r2scan_gap_at_one_k_point_ev": 0.108, "largest_force_left_ev_angstrom": 0.08, "structure_from_learned_potential": {"lattice_angstrom": [[9.567, 5.524, 0.0], [-9.567, 5.524, 0.0], [0.0, 0.0, 49.106]], "sites_fractional": [["Ga", 0.9973, 0.4909, 0.57], ["Ga", 0.1633, 0.8193, 0.5753], ["Ga", 0.0016, 0.9992, 0.565], ["Ga", 0.1643, 0.3307, 0.5727], ["Ga", 0.3332, 0.6638, 0.571], ["Ga", 0.3331, 0.1609, 0.5717], ["Ga", 0.5054, 0.5051, 0.5716], ["Ga", 0.6687, 0.8366, 0.5727], ["Ga", 0.4964, 0.9963, 0.5685], ["Ga", 0.6636, 0.3343, 0.5723], ["Ga", 0.8325, 0.6625, 0.5721], ["Ga", 0.8327, 0.1674, 0.5693], ["N", 0.1653, 0.6601, 0.5578], ["N", 0.3241, 0.9893, 0.5587], ["N", 0.1693, 0.1655, 0.5583], ["N", 0.3357, 0.4975, 0.5591], ["N", 0.5019, 0.8308, 0.5581], ["N", 0.4983, 0.333, 0.5589], ["N", 0.6712, 0.6723, 0.5587], ["N", 0.8346, 0.0006, 0.5578], ["N", 0.6656, 0.1692, 0.5586], ["N", 0.8294, 0.4952, 0.5576], ["N", 0.0018, 0.8302, 0.56], ["N", 0.9986, 0.3274, 0.5564], ["Ga", 0.1668, 0.6662, 0.5185], ["Ga", 0.3306, 0.9977, 0.5188], ["Ga", 0.1688, 0.1688, 0.518], ["Ga", 0.3337, 0.4997, 0.519], ["Ga", 0.5002, 0.8321, 0.5183], ["Ga", 0.5003, 0.3338, 0.5188], ["Ga", 0.6674, 0.6676, 0.5188], ["Ga", 0.832, 0.9998, 0.5175], ["Ga", 0.6669, 0.1683, 0.5183], ["Ga", 0.8326, 0.4988, 0.5183], ["Ga", 0.0008, 0.8307, 0.5185], ["Ga", 0.0005, 0.3333, 0.5177], ["N", 0.0, 0.5, 0.5054], ["N", 0.1667, 0.8333, 0.5054], ["N", 0.0, 0.0, 0.5054], ["N", 0.1667, 0.3333, 0.5054], ["N", 0.3333, 0.6667, 0.5054], ["N", 0.3333, 0.1667, 0.5054], ["N", 0.5, 0.5, 0.5054], ["N", 0.6667, 0.8333, 0.5054], ["N", 0.5, 0.0, 0.5054], ["N", 0.6667, 0.3333, 0.5054], ["N", 0.8333, 0.6667, 0.5054], ["N", 0.8333, 0.1667, 0.5054], ["Ga", 0.0, 0.5, 0.4656], ["Ga", 0.1667, 0.8333, 0.4656], ["Ga", 0.0, 0.0, 0.4656], ["Ga", 0.1667, 0.3333, 0.4656], ["Ga", 0.3333, 0.6667, 0.4656], ["Ga", 0.3333, 0.1667, 0.4656], ["Ga", 0.5, 0.5, 0.4656], ["Ga", 0.6667, 0.8333, 0.4656], ["Ga", 0.5, 0.0, 0.4656], ["Ga", 0.6667, 0.3333, 0.4656], ["Ga", 0.8333, 0.6667, 0.4656], ["Ga", 0.8333, 0.1667, 0.4656], ["N", 0.1667, 0.6667, 0.4526], ["N", 0.3333, 1.0, 0.4526], ["N", 0.1667, 0.1667, 0.4526], ["N", 0.3333, 0.5, 0.4526], ["N", 0.5, 0.8333, 0.4526], ["N", 0.5, 0.3333, 0.4526], ["N", 0.6667, 0.6667, 0.4526], ["N", 0.8333, 1.0, 0.4526], ["N", 0.6667, 0.1667, 0.4526], ["N", 0.8333, 0.5, 0.4526], ["N", 0.0, 0.8333, 0.4526], ["N", 1.0, 0.3333, 0.4526], ["Ga", 0.1667, 0.6667, 0.4127], ["Ga", 0.3333, 1.0, 0.4127], ["Ga", 0.1667, 0.1667, 0.4127], ["Ga", 0.3333, 0.5, 0.4127], ["Ga", 0.5, 0.8333, 0.4127], ["Ga", 0.5, 0.3333, 0.4127], ["Ga", 0.6667, 0.6667, 0.4127], ["Ga", 0.8333, 1.0, 0.4127], ["Ga", 0.6667, 0.1667, 0.4127], ["Ga", 0.8333, 0.5, 0.4127], ["Ga", 0.0, 0.8333, 0.4127], ["Ga", 1.0, 0.3333, 0.4127], ["N", 0.0, 0.5, 0.3997], ["N", 0.1667, 0.8333, 0.3997], ["N", 0.0, 0.0, 0.3997], ["N", 0.1667, 0.3333, 0.3997], ["N", 0.3333, 0.6667, 0.3997], ["N", 0.3333, 0.1667, 0.3997], ["N", 0.5, 0.5, 0.3997], ["N", 0.6667, 0.8333, 0.3997], ["N", 0.5, 0.0, 0.3997], ["N", 0.6667, 0.3333, 0.3997], ["N", 0.8333, 0.6667, 0.3997], ["N", 0.8333, 0.1667, 0.3997], ["Ga", 0.0, 0.5, 0.3598], ["Ga", 0.1667, 0.8333, 0.3598], ["Ga", 0.0, 0.0, 0.3598], ["Ga", 0.1667, 0.3333, 0.3598], ["Ga", 0.3333, 0.6667, 0.3598], ["Ga", 0.3333, 0.1667, 0.3598], ["Ga", 0.5, 0.5, 0.3598], ["Ga", 0.6667, 0.8333, 0.3598], ["Ga", 0.5, 0.0, 0.3598], ["Ga", 0.6667, 0.3333, 0.3598], ["Ga", 0.8333, 0.6667, 0.3598], ["Ga", 0.8333, 0.1667, 0.3598], ["N", 0.1667, 0.6667, 0.3468], ["N", 0.3333, 1.0, 0.3468], ["N", 0.1667, 0.1667, 0.3468], ["N", 0.3333, 0.5, 0.3468], ["N", 0.5, 0.8333, 0.3468], ["N", 0.5, 0.3333, 0.3468], ["N", 0.6667, 0.6667, 0.3468], ["N", 0.8333, 1.0, 0.3468], ["N", 0.6667, 0.1667, 0.3468], ["N", 0.8333, 0.5, 0.3468], ["N", 0.0, 0.8333, 0.3468], ["N", 1.0, 0.3333, 0.3468], ["H", 0.3333, 1.0, 0.326], ["H", 0.1667, 0.1667, 0.326], ["H", 0.3333, 0.5, 0.326], ["H", 0.5, 0.8333, 0.326], ["H", 0.6667, 0.6667, 0.326], ["H", 0.6667, 0.1667, 0.326], ["H", 0.8333, 0.5, 0.326], ["H", 0.0, 0.8333, 0.326], ["H", 1.0, 0.3333, 0.326], ["Ga", 0.0008, 0.5032, 0.9987], ["Ga", 0.1691, 0.8429, 0.0001], ["Ga", 0.9981, 0.0072, 0.9993], ["Ga", 0.1591, 0.3328, 0.9989], ["Ga", 0.3315, 0.667, 0.9979], ["Ga", 0.3324, 0.1716, 0.0019], ["Ga", 0.4989, 0.5038, 0.0076], ["Ga", 0.6703, 0.8391, 0.9989], ["Ga", 0.4989, 0.9969, 0.0015], ["Ga", 0.6603, 0.3301, 0.0003], ["Ga", 0.8392, 0.6767, 0.9981], ["Ga", 0.83, 0.1687, 0.0029], ["N", 0.1673, 0.6725, 0.012], ["N", 0.3366, 0.0086, 0.0141], ["N", 0.1648, 0.1702, 0.0126], ["N", 0.3279, 0.497, 0.0131], ["N", 0.5004, 0.8269, 0.0131], ["N", 0.4981, 0.3367, 0.0145], ["N", 0.6691, 0.6696, 0.0124], ["N", 0.8337, 0.0027, 0.0142], ["N", 0.6623, 0.1667, 0.014], ["N", 0.831, 0.5025, 0.0103], ["N", 0.0021, 0.842, 0.013], ["N", 0.9996, 0.338, 0.0137], ["Ga", 0.1671, 0.6676, 0.0521], ["Ga", 0.3337, 0.0006, 0.0534], ["Ga", 0.1656, 0.1669, 0.0529], ["Ga", 0.3305, 0.4996, 0.0534], ["Ga", 0.5001, 0.8315, 0.0526], ["Ga", 0.4999, 0.3322, 0.0543], ["Ga", 0.6695, 0.6695, 0.0532], ["Ga", 0.8337, 0.9999, 0.0533], ["Ga", 0.6658, 0.1662, 0.0534], ["Ga", 0.8337, 0.5008, 0.0518], ["Ga", 0.0009, 0.835, 0.0526], ["Ga", 0.0004, 0.3344, 0.0531], ["N", 0.0, 0.5, 0.0659], ["N", 0.1667, 0.8333, 0.0659], ["N", 0.0, 0.0, 0.0659], ["N", 0.1667, 0.3333, 0.0659], ["N", 0.3333, 0.6667, 0.0659], ["N", 0.3333, 0.1667, 0.0659], ["N", 0.5, 0.5, 0.0659], ["N", 0.6667, 0.8333, 0.0659], ["N", 0.5, 0.0, 0.0659], ["N", 0.6667, 0.3333, 0.0659], ["N", 0.8333, 0.6667, 0.0659], ["N", 0.8333, 0.1667, 0.0659], ["Ga", 0.0, 0.5, 0.1058], ["Ga", 0.1667, 0.8333, 0.1058], ["Ga", 0.0, 0.0, 0.1058], ["Ga", 0.1667, 0.3333, 0.1058], ["Ga", 0.3333, 0.6667, 0.1058], ["Ga", 0.3333, 0.1667, 0.1058], ["Ga", 0.5, 0.5, 0.1058], ["Ga", 0.6667, 0.8333, 0.1058], ["Ga", 0.5, 0.0, 0.1058], ["Ga", 0.6667, 0.3333, 0.1058], ["Ga", 0.8333, 0.6667, 0.1058], ["Ga", 0.8333, 0.1667, 0.1058], ["N", 0.1667, 0.6667, 0.1188], ["N", 0.3333, 1.0, 0.1188], ["N", 0.1667, 0.1667, 0.1188], ["N", 0.3333, 0.5, 0.1188], ["N", 0.5, 0.8333, 0.1188], ["N", 0.5, 0.3333, 0.1188], ["N", 0.6667, 0.6667, 0.1188], ["N", 0.8333, 1.0, 0.1188], ["N", 0.6667, 0.1667, 0.1188], ["N", 0.8333, 0.5, 0.1188], ["N", 0.0, 0.8333, 0.1188], ["N", 1.0, 0.3333, 0.1188], ["Ga", 0.1667, 0.6667, 0.1587], ["Ga", 0.3333, 1.0, 0.1587], ["Ga", 0.1667, 0.1667, 0.1587], ["Ga", 0.3333, 0.5, 0.1587], ["Ga", 0.5, 0.8333, 0.1587], ["Ga", 0.5, 0.3333, 0.1587], ["Ga", 0.6667, 0.6667, 0.1587], ["Ga", 0.8333, 1.0, 0.1587], ["Ga", 0.6667, 0.1667, 0.1587], ["Ga", 0.8333, 0.5, 0.1587], ["Ga", 0.0, 0.8333, 0.1587], ["Ga", 1.0, 0.3333, 0.1587], ["N", 0.0, 0.5, 0.1717], ["N", 0.1667, 0.8333, 0.1717], ["N", 0.0, 0.0, 0.1717], ["N", 0.1667, 0.3333, 0.1717], ["N", 0.3333, 0.6667, 0.1717], ["N", 0.3333, 0.1667, 0.1717], ["N", 0.5, 0.5, 0.1717], ["N", 0.6667, 0.8333, 0.1717], ["N", 0.5, 0.0, 0.1717], ["N", 0.6667, 0.3333, 0.1717], ["N", 0.8333, 0.6667, 0.1717], ["N", 0.8333, 0.1667, 0.1717], ["Ga", 0.0, 0.5, 0.2116], ["Ga", 0.1667, 0.8333, 0.2116], ["Ga", 0.0, 0.0, 0.2116], ["Ga", 0.1667, 0.3333, 0.2116], ["Ga", 0.3333, 0.6667, 0.2116], ["Ga", 0.3333, 0.1667, 0.2116], ["Ga", 0.5, 0.5, 0.2116], ["Ga", 0.6667, 0.8333, 0.2116], ["Ga", 0.5, 0.0, 0.2116], ["Ga", 0.6667, 0.3333, 0.2116], ["Ga", 0.8333, 0.6667, 0.2116], ["Ga", 0.8333, 0.1667, 0.2116], ["N", 0.1667, 0.6667, 0.2246], ["N", 0.3333, 1.0, 0.2246], ["N", 0.1667, 0.1667, 0.2246], ["N", 0.3333, 0.5, 0.2246], ["N", 0.5, 0.8333, 0.2246], ["N", 0.5, 0.3333, 0.2246], ["N", 0.6667, 0.6667, 0.2246], ["N", 0.8333, 1.0, 0.2246], ["N", 0.6667, 0.1667, 0.2246], ["N", 0.8333, 0.5, 0.2246], ["N", 0.0, 0.8333, 0.2246], ["N", 1.0, 0.3333, 0.2246], ["H", 0.3333, 1.0, 0.2454], ["H", 0.1667, 0.1667, 0.2454], ["H", 0.3333, 0.5, 0.2454], ["H", 0.5, 0.8333, 0.2454], ["H", 0.6667, 0.6667, 0.2454], ["H", 0.6667, 0.1667, 0.2454], ["H", 0.8333, 0.5, 0.2454], ["H", 0.0, 0.8333, 0.2454], ["H", 1.0, 0.3333, 0.2454], ["N", 0.1182, 0.3053, 0.9569], ["O", 0.4298, 0.3513, 0.8179], ["Ca", 0.622, 0.1104, 0.694], ["Si", 0.995, 0.3274, 0.6198], ["O", 0.076, 0.9386, 0.7092], ["Si", 0.4242, 0.3982, 0.8475], ["Si", 0.7263, 0.825, 0.7964], ["O", 0.3484, 0.3665, 0.7493], ["O", 0.0649, 0.0321, 0.83], ["O", 0.4585, 0.963, 0.7672], ["O", 0.6392, 0.0174, 0.6483], ["Si", 0.4527, 0.239, 0.6312], ["O", 0.7334, 0.2193, 0.7842], ["Ca", 0.1947, 0.7618, 0.7042], ["N", 0.4246, 0.1596, 0.877], ["Si", 0.7441, 0.4641, 0.7228], ["Ca", 0.1341, 0.3352, 0.8873], ["Si", 0.4928, 0.0023, 0.6363], ["O", 0.1379, 0.4894, 0.916], ["O", 0.232, 0.668, 0.8369], ["O", 0.37, 0.6383, 0.7988], ["O", 0.8854, 0.0482, 0.649], ["N", 0.401, 0.5457, 0.8508], ["N", 0.9635, 0.4548, 0.6077], ["O", 0.489, 0.1348, 0.6499], ["O", 0.8867, 0.8496, 0.8642], ["Si", 0.1519, 0.4838, 0.9481], ["O", 0.7194, 0.8556, 0.9629], ["Si", 0.6618, 0.9946, 0.8425], ["O", 0.5808, 0.4326, 0.7235], ["Si", 0.3093, 0.7764, 0.8947], ["Si", 0.0438, 0.4934, 0.6678], ["Si", 0.6686, 0.5186, 0.6232], ["N", 0.8055, 0.8667, 0.7197], ["O", 0.4186, 0.3364, 0.6486], ["O", 0.5929, 0.9243, 0.7251], ["O", 0.5271, 0.341, 0.9178], ["O", 0.5584, 0.8352, 0.8521], ["Ca", 0.3309, 0.4653, 0.635], ["Si", 0.5722, 0.3063, 0.8876], ["N", 0.8308, 0.622, 0.6096], ["O", 0.1375, 0.3755, 0.7676], ["O", 0.4666, 0.2114, 0.7551], ["O", 0.1483, 0.7005, 0.8839], ["O", 0.8123, 0.4562, 0.7533], ["O", 0.8473, 0.8526, 0.9166], ["O", 0.0199, 0.4911, 0.9617], ["Si", 0.469, 0.2359, 0.9435], ["O", 0.3943, 0.693, 0.8924], ["O", 0.3956, 0.9638, 0.7117], ["O", 0.095, 0.1724, 0.7332], ["O", 0.692, 0.5405, 0.6561], ["O", 0.1631, 0.1562, 0.7835], ["Si", 0.0935, 0.6583, 0.8522], ["O", 0.296, 0.8075, 0.9258], ["N", 0.951, 0.1835, 0.8019], ["O", 0.509, 0.011, 0.6047], ["O", 0.7195, 0.4235, 0.8052], ["Ca", 0.7747, 0.5759, 0.8385], ["Si", 0.7165, 0.9067, 0.7408], ["O", 0.8407, 0.1705, 0.6092], ["N", 0.1372, 0.326, 0.6094], ["O", 0.1999, 0.5975, 0.6526], ["O", 0.6337, 0.6976, 0.8849], ["O", 0.5467, 0.5428, 0.6094], ["O", 0.8989, 0.9238, 0.7895], ["N", 0.209, 0.1899, 0.9124], ["Si", 0.9367, 0.1759, 0.9463], ["O", 0.1975, 0.8969, 0.9644], ["N", 0.9543, 0.5765, 0.6563], ["O", 0.0502, 0.7733, 0.8405], ["O", 0.5868, 0.2836, 0.9661], ["Si", 0.9007, 0.8152, 0.7044], ["Si", 0.5036, 0.6937, 0.87], ["Si", 0.8549, 0.8611, 0.9491], ["Si", 0.7859, 0.1054, 0.7872], ["O", 0.3172, 0.1955, 0.7103], ["O", 0.5749, 0.0789, 0.8414], ["Si", 0.7839, 0.1845, 0.8921], ["Si", 0.9672, 0.6013, 0.6209], ["Si", 0.2979, 0.5666, 0.8265], ["O", 0.819, 0.1657, 0.9662], ["O", 0.8553, 0.1561, 0.6965], ["N", 0.6411, 0.7871, 0.7663], ["N", 0.9049, 0.1965, 0.9135], ["Ca", 0.484, 0.2026, 0.7982], ["O", 0.3404, 0.1475, 0.6083], ["O", 0.6131, 0.3484, 0.6139], ["O", 0.7033, 0.7119, 0.8184], ["O", 0.7049, 0.8881, 0.6089], ["O", 0.0705, 0.51, 0.6999], ["O", 0.9016, 0.7932, 0.6709], ["O", 0.1582, 0.4129, 0.8228], ["Si", 0.4351, 0.2943, 0.7335], ["O", 0.3442, 0.6746, 0.6088], ["O", 0.8028, 0.067, 0.756], ["Si", 0.7621, 0.0207, 0.6282], ["Si", 0.3371, 0.9268, 0.9481], ["O", 0.3317, 0.0001, 0.8279], ["Si", 0.4397, 0.8999, 0.7371], ["O", 0.156, 0.9911, 0.8748], ["Ca", 0.4179, 0.6091, 0.7564], ["O", 0.0954, 0.1648, 0.6814], ["O", 0.2802, 0.2794, 0.8641], ["Si", 0.1471, 0.1116, 0.7074], ["N", 0.996, 0.0429, 0.9568], ["Ca", 0.402, 0.8575, 0.8045], ["Si", 0.8051, 0.3924, 0.7839], ["O", 0.8754, 0.7383, 0.9625], ["Si", 0.2557, 0.7206, 0.6285], ["O", 0.3251, 0.7317, 0.7371], ["Ca", 0.9356, 0.5163, 0.9042], ["O", 0.36, 0.8584, 0.647], ["O", 0.3231, 0.2204, 0.962], ["N", 0.6953, 0.968, 0.8096], ["N", 0.7147, 0.2856, 0.8917], ["O", 0.8247, 0.6233, 0.8913], ["Si", 0.0191, 0.0699, 0.8014], ["O", 0.2954, 0.5901, 0.9635], ["O", 0.9583, 0.5102, 0.8549], ["Si", 0.0531, 0.3573, 0.7969], ["N", 0.8501, 0.6272, 0.7074], ["Si", 0.171, 0.1812, 0.9446], ["Si", 0.1876, 0.2631, 0.7587], ["Si", 0.0417, 0.9109, 0.8513], ["Ca", 0.9315, 0.3234, 0.7267], ["Si", 0.267, 0.1506, 0.884], ["O", 0.9698, 0.4407, 0.7913], ["O", 0.4038, 0.0781, 0.9329], ["O", 0.4564, 0.9305, 0.9672], ["Si", 0.9563, 0.1724, 0.6719], ["N", 0.9929, 0.3282, 0.6552], ["O", 0.7768, 0.0845, 0.8667], ["O", 0.567, 0.4231, 0.866], ["N", 0.1305, 0.744, 0.6125], ["Si", 0.8443, 0.6241, 0.6717], ["Si", 0.7986, 0.7513, 0.8902], ["O", 0.3918, 0.9118, 0.876], ["O", 0.7483, 0.3384, 0.7072], ["Si", 0.4198, 0.0363, 0.8552]]}, "structure_after_r2scan": {"lattice_angstrom": [[9.567, 5.524, 0.0], [-9.567, 5.524, 0.0], [0.0, 0.0, 49.106]], "sites_fractional": [["Ga", 0.9975, 0.4899, 0.5702], ["Ga", 0.1634, 0.8181, 0.5755], ["Ga", 0.0028, 0.9998, 0.5656], ["Ga", 0.1657, 0.3314, 0.5726], ["Ga", 0.3337, 0.6637, 0.5712], ["Ga", 0.3344, 0.161, 0.5715], ["Ga", 0.5061, 0.5051, 0.5719], ["Ga", 0.6703, 0.837, 0.5731], ["Ga", 0.4976, 0.9965, 0.5688], ["Ga", 0.665, 0.3345, 0.5728], ["Ga", 0.833, 0.6619, 0.5725], ["Ga", 0.8339, 0.1674, 0.57], ["N", 0.1657, 0.6596, 0.5578], ["N", 0.3254, 0.989, 0.5587], ["N", 0.1706, 0.1656, 0.5582], ["N", 0.3373, 0.4985, 0.559], ["N", 0.5032, 0.8309, 0.5582], ["N", 0.5, 0.3336, 0.5589], ["N", 0.6724, 0.6726, 0.5588], ["N", 0.8356, 0.0011, 0.5578], ["N", 0.667, 0.1694, 0.5587], ["N", 0.8304, 0.4953, 0.5576], ["N", 0.0023, 0.8302, 0.56], ["N", 0.999, 0.3269, 0.5564], ["Ga", 0.1668, 0.666, 0.5187], ["Ga", 0.3308, 0.9975, 0.519], ["Ga", 0.1688, 0.1687, 0.5182], ["Ga", 0.334, 0.5, 0.5192], ["Ga", 0.5003, 0.8322, 0.5186], ["Ga", 0.5006, 0.334, 0.519], ["Ga", 0.6676, 0.6678, 0.5191], ["Ga", 0.8321, 1.0, 0.5178], ["Ga", 0.6672, 0.1686, 0.5186], ["Ga", 0.8325, 0.4986, 0.5186], ["Ga", 0.0008, 0.8307, 0.5189], ["Ga", 0.0003, 0.3332, 0.5179], ["N", 0.0, 0.5, 0.5054], ["N", 0.1667, 0.8333, 0.5054], ["N", 0.0, 0.0, 0.5054], ["N", 0.1667, 0.3333, 0.5054], ["N", 0.3333, 0.6667, 0.5054], ["N", 0.3333, 0.1667, 0.5054], ["N", 0.5, 0.5, 0.5054], ["N", 0.6667, 0.8333, 0.5054], ["N", 0.5, 0.0, 0.5054], ["N", 0.6667, 0.3333, 0.5054], ["N", 0.8333, 0.6667, 0.5054], ["N", 0.8333, 0.1667, 0.5054], ["Ga", 0.0, 0.5, 0.4656], ["Ga", 0.1667, 0.8333, 0.4656], ["Ga", 0.0, 0.0, 0.4656], ["Ga", 0.1667, 0.3333, 0.4656], ["Ga", 0.3333, 0.6667, 0.4656], ["Ga", 0.3333, 0.1667, 0.4656], ["Ga", 0.5, 0.5, 0.4656], ["Ga", 0.6667, 0.8333, 0.4656], ["Ga", 0.5, 0.0, 0.4656], ["Ga", 0.6667, 0.3333, 0.4656], ["Ga", 0.8333, 0.6667, 0.4656], ["Ga", 0.8333, 0.1667, 0.4656], ["N", 0.1667, 0.6667, 0.4526], ["N", 0.3333, 1.0, 0.4526], ["N", 0.1667, 0.1667, 0.4526], ["N", 0.3333, 0.5, 0.4526], ["N", 0.5, 0.8333, 0.4526], ["N", 0.5, 0.3333, 0.4526], ["N", 0.6667, 0.6667, 0.4526], ["N", 0.8333, 1.0, 0.4526], ["N", 0.6667, 0.1667, 0.4526], ["N", 0.8333, 0.5, 0.4526], ["N", 0.0, 0.8333, 0.4526], ["N", 1.0, 0.3333, 0.4526], ["Ga", 0.1667, 0.6667, 0.4127], ["Ga", 0.3333, 1.0, 0.4127], ["Ga", 0.1667, 0.1667, 0.4127], ["Ga", 0.3333, 0.5, 0.4127], ["Ga", 0.5, 0.8333, 0.4127], ["Ga", 0.5, 0.3333, 0.4127], ["Ga", 0.6667, 0.6667, 0.4127], ["Ga", 0.8333, 1.0, 0.4127], ["Ga", 0.6667, 0.1667, 0.4127], ["Ga", 0.8333, 0.5, 0.4127], ["Ga", 0.0, 0.8333, 0.4127], ["Ga", 1.0, 0.3333, 0.4127], ["N", 0.0, 0.5, 0.3997], ["N", 0.1667, 0.8333, 0.3997], ["N", 0.0, 0.0, 0.3997], ["N", 0.1667, 0.3333, 0.3997], ["N", 0.3333, 0.6667, 0.3997], ["N", 0.3333, 0.1667, 0.3997], ["N", 0.5, 0.5, 0.3997], ["N", 0.6667, 0.8333, 0.3997], ["N", 0.5, 0.0, 0.3997], ["N", 0.6667, 0.3333, 0.3997], ["N", 0.8333, 0.6667, 0.3997], ["N", 0.8333, 0.1667, 0.3997], ["Ga", 0.0, 0.5, 0.3598], ["Ga", 0.1667, 0.8333, 0.3598], ["Ga", 0.0, 0.0, 0.3598], ["Ga", 0.1667, 0.3333, 0.3598], ["Ga", 0.3333, 0.6667, 0.3598], ["Ga", 0.3333, 0.1667, 0.3598], ["Ga", 0.5, 0.5, 0.3598], ["Ga", 0.6667, 0.8333, 0.3598], ["Ga", 0.5, 0.0, 0.3598], ["Ga", 0.6667, 0.3333, 0.3598], ["Ga", 0.8333, 0.6667, 0.3598], ["Ga", 0.8333, 0.1667, 0.3598], ["N", 0.1667, 0.6667, 0.3468], ["N", 0.3333, 1.0, 0.3468], ["N", 0.1667, 0.1667, 0.3468], ["N", 0.3333, 0.5, 0.3468], ["N", 0.5, 0.8333, 0.3468], ["N", 0.5, 0.3333, 0.3468], ["N", 0.6667, 0.6667, 0.3468], ["N", 0.8333, 1.0, 0.3468], ["N", 0.6667, 0.1667, 0.3468], ["N", 0.8333, 0.5, 0.3468], ["N", 0.0, 0.8333, 0.3468], ["N", 1.0, 0.3333, 0.3468], ["H", 0.3333, 1.0, 0.326], ["H", 0.1667, 0.1667, 0.326], ["H", 0.3333, 0.5, 0.326], ["H", 0.5, 0.8333, 0.326], ["H", 0.6667, 0.6667, 0.326], ["H", 0.6667, 0.1667, 0.326], ["H", 0.8333, 0.5, 0.326], ["H", 0.0, 0.8333, 0.326], ["H", 1.0, 0.3333, 0.326], ["Ga", 0.0013, 0.5033, 0.9983], ["Ga", 0.1684, 0.8435, 0.0], ["Ga", 0.998, 0.0074, 0.9988], ["Ga", 0.1589, 0.3328, 0.9986], ["Ga", 0.332, 0.6686, 0.9975], ["Ga", 0.3323, 0.1719, 0.0017], ["Ga", 0.4984, 0.5037, 0.007], ["Ga", 0.6704, 0.8392, 0.9987], ["Ga", 0.4981, 0.9962, 0.0014], ["Ga", 0.6603, 0.3302, 0.0], ["Ga", 0.839, 0.6767, 0.9982], ["Ga", 0.8301, 0.1686, 0.0026], ["N", 0.1673, 0.6732, 0.0118], ["N", 0.3365, 0.009, 0.0141], ["N", 0.1646, 0.1704, 0.0125], ["N", 0.3278, 0.4975, 0.013], ["N", 0.5009, 0.8273, 0.0131], ["N", 0.498, 0.3367, 0.0144], ["N", 0.6687, 0.6695, 0.0125], ["N", 0.8339, 0.0029, 0.0141], ["N", 0.6622, 0.1665, 0.0138], ["N", 0.8314, 0.5026, 0.0103], ["N", 0.0019, 0.8425, 0.0131], ["N", 0.9996, 0.338, 0.0136], ["Ga", 0.167, 0.6678, 0.0519], ["Ga", 0.3336, 0.0007, 0.0533], ["Ga", 0.1654, 0.1668, 0.0527], ["Ga", 0.3304, 0.4996, 0.0532], ["Ga", 0.5002, 0.8315, 0.0525], ["Ga", 0.4998, 0.3324, 0.0541], ["Ga", 0.6693, 0.6693, 0.0531], ["Ga", 0.8337, 1.0, 0.0531], ["Ga", 0.6657, 0.1661, 0.0532], ["Ga", 0.8338, 0.5009, 0.0517], ["Ga", 0.0009, 0.8353, 0.0525], ["Ga", 0.0004, 0.3345, 0.0529], ["N", 0.0, 0.5, 0.0659], ["N", 0.1667, 0.8333, 0.0659], ["N", 0.0, 0.0, 0.0659], ["N", 0.1667, 0.3333, 0.0659], ["N", 0.3333, 0.6667, 0.0659], ["N", 0.3333, 0.1667, 0.0659], ["N", 0.5, 0.5, 0.0659], ["N", 0.6667, 0.8333, 0.0659], ["N", 0.5, 0.0, 0.0659], ["N", 0.6667, 0.3333, 0.0659], ["N", 0.8333, 0.6667, 0.0659], ["N", 0.8333, 0.1667, 0.0659], ["Ga", 0.0, 0.5, 0.1058], ["Ga", 0.1667, 0.8333, 0.1058], ["Ga", 0.0, 0.0, 0.1058], ["Ga", 0.1667, 0.3333, 0.1058], ["Ga", 0.3333, 0.6667, 0.1058], ["Ga", 0.3333, 0.1667, 0.1058], ["Ga", 0.5, 0.5, 0.1058], ["Ga", 0.6667, 0.8333, 0.1058], ["Ga", 0.5, 0.0, 0.1058], ["Ga", 0.6667, 0.3333, 0.1058], ["Ga", 0.8333, 0.6667, 0.1058], ["Ga", 0.8333, 0.1667, 0.1058], ["N", 0.1667, 0.6667, 0.1188], ["N", 0.3333, 1.0, 0.1188], ["N", 0.1667, 0.1667, 0.1188], ["N", 0.3333, 0.5, 0.1188], ["N", 0.5, 0.8333, 0.1188], ["N", 0.5, 0.3333, 0.1188], ["N", 0.6667, 0.6667, 0.1188], ["N", 0.8333, 1.0, 0.1188], ["N", 0.6667, 0.1667, 0.1188], ["N", 0.8333, 0.5, 0.1188], ["N", 0.0, 0.8333, 0.1188], ["N", 1.0, 0.3333, 0.1188], ["Ga", 0.1667, 0.6667, 0.1587], ["Ga", 0.3333, 1.0, 0.1587], ["Ga", 0.1667, 0.1667, 0.1587], ["Ga", 0.3333, 0.5, 0.1587], ["Ga", 0.5, 0.8333, 0.1587], ["Ga", 0.5, 0.3333, 0.1587], ["Ga", 0.6667, 0.6667, 0.1587], ["Ga", 0.8333, 1.0, 0.1587], ["Ga", 0.6667, 0.1667, 0.1587], ["Ga", 0.8333, 0.5, 0.1587], ["Ga", 0.0, 0.8333, 0.1587], ["Ga", 1.0, 0.3333, 0.1587], ["N", 0.0, 0.5, 0.1717], ["N", 0.1667, 0.8333, 0.1717], ["N", 0.0, 0.0, 0.1717], ["N", 0.1667, 0.3333, 0.1717], ["N", 0.3333, 0.6667, 0.1717], ["N", 0.3333, 0.1667, 0.1717], ["N", 0.5, 0.5, 0.1717], ["N", 0.6667, 0.8333, 0.1717], ["N", 0.5, 0.0, 0.1717], ["N", 0.6667, 0.3333, 0.1717], ["N", 0.8333, 0.6667, 0.1717], ["N", 0.8333, 0.1667, 0.1717], ["Ga", 0.0, 0.5, 0.2116], ["Ga", 0.1667, 0.8333, 0.2116], ["Ga", 0.0, 0.0, 0.2116], ["Ga", 0.1667, 0.3333, 0.2116], ["Ga", 0.3333, 0.6667, 0.2116], ["Ga", 0.3333, 0.1667, 0.2116], ["Ga", 0.5, 0.5, 0.2116], ["Ga", 0.6667, 0.8333, 0.2116], ["Ga", 0.5, 0.0, 0.2116], ["Ga", 0.6667, 0.3333, 0.2116], ["Ga", 0.8333, 0.6667, 0.2116], ["Ga", 0.8333, 0.1667, 0.2116], ["N", 0.1667, 0.6667, 0.2246], ["N", 0.3333, 1.0, 0.2246], ["N", 0.1667, 0.1667, 0.2246], ["N", 0.3333, 0.5, 0.2246], ["N", 0.5, 0.8333, 0.2246], ["N", 0.5, 0.3333, 0.2246], ["N", 0.6667, 0.6667, 0.2246], ["N", 0.8333, 1.0, 0.2246], ["N", 0.6667, 0.1667, 0.2246], ["N", 0.8333, 0.5, 0.2246], ["N", 0.0, 0.8333, 0.2246], ["N", 1.0, 0.3333, 0.2246], ["H", 0.3333, 1.0, 0.2454], ["H", 0.1667, 0.1667, 0.2454], ["H", 0.3333, 0.5, 0.2454], ["H", 0.5, 0.8333, 0.2454], ["H", 0.6667, 0.6667, 0.2454], ["H", 0.6667, 0.1667, 0.2454], ["H", 0.8333, 0.5, 0.2454], ["H", 0.0, 0.8333, 0.2454], ["H", 1.0, 0.3333, 0.2454], ["N", 0.1182, 0.3043, 0.957], ["O", 0.4294, 0.3548, 0.8178], ["Ca", 0.6238, 0.1054, 0.6961], ["Si", 0.9996, 0.3282, 0.6203], ["O", 0.0809, 0.9353, 0.709], ["Si", 0.4213, 0.3947, 0.8478], ["Si", 0.7214, 0.8174, 0.7969], ["O", 0.3478, 0.3578, 0.7509], ["O", 0.0589, 0.0258, 0.8316], ["O", 0.4635, 0.9568, 0.7675], ["O", 0.6427, 0.0174, 0.6485], ["Si", 0.4541, 0.2375, 0.631], ["O", 0.733, 0.2149, 0.7844], ["Ca", 0.1904, 0.7588, 0.7085], ["N", 0.422, 0.1544, 0.8776], ["Si", 0.744, 0.4615, 0.7236], ["Ca", 0.1375, 0.3357, 0.8861], ["Si", 0.497, 0.0026, 0.6364], ["O", 0.139, 0.4859, 0.9158], ["O", 0.2267, 0.6624, 0.838], ["O", 0.3666, 0.6345, 0.8002], ["O", 0.8894, 0.0493, 0.6498], ["N", 0.3954, 0.5401, 0.8524], ["N", 0.9633, 0.4525, 0.6078], ["O", 0.491, 0.1348, 0.6495], ["O", 0.8804, 0.8373, 0.8649], ["Si", 0.1524, 0.4826, 0.9478], ["O", 0.7174, 0.8546, 0.9628], ["Si", 0.6572, 0.9867, 0.843], ["O", 0.5803, 0.4296, 0.7242], ["Si", 0.3033, 0.7713, 0.895], ["Si", 0.0451, 0.4928, 0.6685], ["Si", 0.6682, 0.5176, 0.6237], ["N", 0.8143, 0.8739, 0.7192], ["O", 0.4207, 0.3365, 0.6479], ["O", 0.5956, 0.9173, 0.7251], ["O", 0.5249, 0.3398, 0.9179], ["O", 0.554, 0.8282, 0.8531], ["Ca", 0.3303, 0.465, 0.6367], ["Si", 0.5697, 0.3022, 0.8878], ["N", 0.8302, 0.6192, 0.6096], ["O", 0.1365, 0.3674, 0.7689], ["O", 0.4713, 0.2067, 0.7554], ["O", 0.1413, 0.6921, 0.8847], ["O", 0.8129, 0.4519, 0.7538], ["O", 0.8457, 0.8505, 0.9169], ["O", 0.02, 0.4901, 0.9614], ["Si", 0.4692, 0.2357, 0.9436], ["O", 0.3918, 0.6914, 0.8937], ["O", 0.3967, 0.9555, 0.7126], ["O", 0.0966, 0.1658, 0.7344], ["O", 0.6926, 0.5384, 0.6564], ["O", 0.1592, 0.1471, 0.785], ["Si", 0.0879, 0.6523, 0.853], ["O", 0.2895, 0.8059, 0.926], ["N", 0.9472, 0.177, 0.803], ["O", 0.5159, 0.0124, 0.6047], ["O", 0.7181, 0.4185, 0.8056], ["Ca", 0.7697, 0.5714, 0.8384], ["Si", 0.719, 0.8995, 0.7413], ["O", 0.8453, 0.1697, 0.6095], ["N", 0.1416, 0.3283, 0.6092], ["O", 0.1993, 0.5968, 0.6524], ["O", 0.6283, 0.6905, 0.8865], ["O", 0.5474, 0.5429, 0.6094], ["O", 0.8954, 0.9167, 0.7907], ["N", 0.2098, 0.1915, 0.9125], ["Si", 0.9369, 0.1756, 0.9461], ["O", 0.1944, 0.8988, 0.9645], ["N", 0.9519, 0.5712, 0.6566], ["O", 0.0492, 0.7697, 0.8412], ["O", 0.589, 0.2856, 0.9658], ["Si", 0.9034, 0.8146, 0.7048], ["Si", 0.4995, 0.6885, 0.8713], ["Si", 0.8536, 0.8602, 0.9492], ["Si", 0.7818, 0.0982, 0.7879], ["O", 0.3195, 0.1942, 0.7107], ["O", 0.5706, 0.0715, 0.842], ["Si", 0.7806, 0.1792, 0.8924], ["Si", 0.9666, 0.5987, 0.6215], ["Si", 0.2936, 0.5623, 0.8278], ["O", 0.8193, 0.1652, 0.966], ["O", 0.8593, 0.1611, 0.6971], ["N", 0.6423, 0.7789, 0.7664], ["N", 0.9063, 0.1972, 0.9135], ["Ca", 0.4842, 0.2043, 0.7988], ["O", 0.3429, 0.1461, 0.6079], ["O", 0.6133, 0.3478, 0.6136], ["O", 0.696, 0.7045, 0.8192], ["O", 0.7115, 0.8897, 0.6091], ["O", 0.0719, 0.5089, 0.7004], ["O", 0.9023, 0.7895, 0.6712], ["O", 0.155, 0.4079, 0.824], ["Si", 0.4361, 0.2899, 0.7344], ["O", 0.3437, 0.6739, 0.6087], ["O", 0.8008, 0.0601, 0.7569], ["Si", 0.7668, 0.0209, 0.629], ["Si", 0.3329, 0.9251, 0.9482], ["O", 0.3297, 0.0009, 0.8279], ["Si", 0.4438, 0.8917, 0.7377], ["O", 0.1505, 0.9853, 0.8763], ["Ca", 0.4203, 0.6018, 0.7585], ["O", 0.0983, 0.1642, 0.6824], ["O", 0.2769, 0.271, 0.8636], ["Si", 0.1486, 0.1079, 0.7083], ["N", 0.9952, 0.0415, 0.9567], ["Ca", 0.399, 0.8542, 0.8048], ["Si", 0.8045, 0.3871, 0.7844], ["O", 0.8733, 0.7373, 0.9628], ["Si", 0.2565, 0.7205, 0.6288], ["O", 0.3282, 0.7237, 0.738], ["Ca", 0.9302, 0.5075, 0.9047], ["O", 0.3636, 0.8586, 0.6465], ["O", 0.3234, 0.2196, 0.9621], ["N", 0.69, 0.9612, 0.8102], ["N", 0.7117, 0.2808, 0.892], ["O", 0.8181, 0.6145, 0.8933], ["Si", 0.0141, 0.0628, 0.8028], ["O", 0.2954, 0.5901, 0.9633], ["O", 0.9513, 0.5047, 0.8553], ["Si", 0.0505, 0.3501, 0.7979], ["N", 0.8501, 0.6243, 0.708], ["Si", 0.1709, 0.1804, 0.9445], ["Si", 0.1864, 0.2547, 0.7602], ["Si", 0.0372, 0.9044, 0.8525], ["Ca", 0.9316, 0.3242, 0.7282], ["Si", 0.2645, 0.1456, 0.8843], ["O", 0.9698, 0.4357, 0.7916], ["O", 0.4052, 0.0774, 0.9335], ["O", 0.4486, 0.9232, 0.9676], ["Si", 0.96, 0.1731, 0.673], ["N", 0.9989, 0.3287, 0.6555], ["O", 0.7709, 0.0764, 0.8676], ["O", 0.5637, 0.4175, 0.866], ["N", 0.1301, 0.7419, 0.6125], ["Si", 0.8445, 0.621, 0.6725], ["Si", 0.7933, 0.743, 0.8913], ["O", 0.382, 0.9039, 0.8757], ["O", 0.7483, 0.3367, 0.7076], ["Si", 0.4162, 0.032, 0.8554]]}, "definitions": "The barrier for holes is the channel's valence edge less the insulator's, and that for electrons is the insulator's conduction edge less the channel's. By our own rule, the glass's valence edge passes over one filled level for every 20 anions, which in oxides usually puts it 0.2 to 0.7 eV under the highest, and with nitrogen can put it further. Its conduction edge passes over up to as many empty levels that are spread over fewer than ten atoms.", "notes_on_the_results": {"why_null": "Most of this design's stacks have no gap, so charge can cross their interfaces and pin the line-up. The mean barriers are left null, as are those of each stack with no gap."}, "run_times": ["r²SCAN and HSE06 on the channel's crystal (4 atoms): 11 s on 16 vCPUs (Intel Xeon).", "melt, quench and vibrations of the glass with PET-MAD, 6 runs (119 atoms): 2,065 to 2,385 s each on 4 vCPUs (AMD EPYC).", "r²SCAN relaxation of the glass in the DFT code, 6 runs (119 atoms): 214 to 523 s each on 16 vCPUs (Intel Xeon).", "levels of the glass in the DFT code, once with HSE06 and twice with dielectric-dependent PBE0, 6 runs (119 atoms): 252 to 469 s each on 16 vCPUs (Intel Xeon).", "melt and quench of the insulator on the channel with PET-MAD, 10 runs (308 atoms): 1,116 to 2,116 s each on 16 vCPUs (AMD EPYC, Intel Xeon).", "r²SCAN relaxation of the stack in the DFT code, 10 runs (398 atoms): 508 to 1,209 s each on 16 vCPUs (Intel Xeon)."]}